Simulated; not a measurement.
{"formula": "CuInW2O8", "space_group": "C2/c", "property": "point defect", "of": {"defect": "Mg on In's site"}, "method": {"name": "DD-RSH-CAM supercell at one k-point, with the atoms held where r²SCAN left them after a search in PBEsol, and corrected for its size", "program": "VASP 6.6.1, with our DFT code for the band gap and the permittivities, and pydefect 0.10.1 for the correction", "known_error": "Four deep acceptors' levels were 0.4 to 1.2 eV deeper than measured."}, "notes": ["Charges from +1 to −1 were calculated, in a supercell of 96 atoms whose images lie 9.9 Å apart. There, at one mean-value k-point, away from Γ, VASP relaxed eight defect structures with PBEsol, and then, with r²SCAN, the best at each charge that the defect held. A relaxation stops, often at its first step in the second functional, once it is predicted to gain under 4 meV more in the first or 8 meV in the second, and that gain is counted. One that runs out of steps may have up to 50 meV left. The size correction (after Kumagai and Oba) uses a static permittivity of 14 to 22 by axis.", "Only the nearest neighbours are listed, so longer bonds may be left out.", "The remaining notes are on the crystal's structure and ground state.", "r²SCAN puts Cu's and Ag's filled d levels too high, so such a compound's gap is typically 0.8 to 1.5 eV too narrow, and can close."], "caution": "Some of these results are doubtful; see the notes after them.", "values": {"host_band_gap_eV": 2.51, "stable_charges": [0, -1], "transition_levels": [{"charges": "0/-1", "above_valence_band_eV": 1.97, "below_conduction_band_eV": 0.54}]}, "structure": {"cell": {"a": 9.583, "b": 11.667, "c": 4.97, "beta": 91.46}, "sites": [["Cu", "4e", 0, 0.1554, 0.25], ["In", "4e", 0, 0.6619, 0.25], ["W", "8f", 0.2412, 0.0883, 0.7474], ["O", "8f", 0.1187, 0.1877, 0.5963], ["O", "8f", 0.1292, 0.3178, 0.1024], ["O", "8f", 0.1454, 0.4474, 0.5618], ["O", "8f", 0.1419, 0.0502, 0.0563]], "relaxed_in": "r²SCAN", "starting_structure": "a measured one from the Crystallography Open Database"}, "ground_state": {"method": "r²SCAN", "program": "our DFT code", "energy_above_hull_meV_per_atom": 0, "magnetic_order": "none"}, "notes_on_the_results": {"notes": ["VASP then ran DD-RSH-CAM on two of the defect's structures and on the perfect cell, with the atoms held. Those are the states that were stable in r²SCAN or might become so, and the hybrid hasn't tested any other charge. The valence-band top is the perfect cell's highest level, moved by r²SCAN's step from its k-point to the true top, and the gap of 2.5 eV is DD-RSH-CAM's by our DFT code. These values leave out spin–orbit coupling, which hardly changes the ground state's gap. DD-RSH-CAM's share of exact exchange falls from 100% at short range to 13% at long range, which is the inverse of the crystal's electronic permittivity, and is half way between at 0.4 Å. Where a band edge is made of d levels whose shell isn't full, DD-RSH-CAM's gap can be far too wide: by 1 to 3 eV in the monoxides from MnO to NiO (Liu et al., 2020, J. Phys.: Condens. Matter 32, 015502). In our tests it is 0.7 eV too wide in TiO₂, whose shell is empty, and in LiCoO₂, whose cobalt has no moment, it is 6.5 eV where HSE06 gives 4.2. In our tests DD-RSH-CAM gives Cu₂O its measured gap, but makes those of CuCl, CuBr and CuI 0.5 to 0.8 eV too wide.", "As the Fermi level rises through the gap, the defect's charge goes from 0 to −1. (0/−1) lies 1.97 eV above the valence-band top and 0.54 eV below the conduction-band bottom. No positive state was found to be stable in the gap.", "Counting from the valence-band top, the study from r²SCAN's energies, in HSE06's gap of 1.7 eV, has (0/−1) shallow, about 0.09 eV from the valence-band top by a hydrogen-like model.", "At a charge of −1, it has 6 O at 2.06 to 2.17 Å, where In had 6 O at 2.12 to 2.24 Å. At a charge of 0, with one unpaired electron and 83% of the atoms' spin on one Cu, it has 6 O at 2.05 to 2.17 Å, where In had 6 O at 2.12 to 2.24 Å.", "At a charge of 0, DD-RSH-CAM leaves a force of 2.2 eV/Å, net of any in the perfect cell, on an atom, so that state might gain up to some tenths of an eV by relaxing."]}, "run_times": {"this_property": ["Our DFT code, r²SCAN DFPT permittivity and Born charges with their ground state (24 atoms, 80 k-points, further k-points of its own for the field's response): 4.1 min on 16 vCPUs (AMD EPYC).", "Our DFT code, RPA@r²SCAN dielectric matrix at one q-point with its ground state (24 atoms, 2 k-points, 1,159 empty bands, 150 eV screening cutoff): 29 s on 16 vCPUs (AMD EPYC).", "Our DFT code, DD-RSH-CAM single point (24 atoms, 54 k-points): 3.2 min on 16 vCPUs (AMD EPYC).", "Our DFT code, DD-RSH-CAM's screened stand-in single point with band energies (24 atoms, 54 k-points, bands at 4 k-points): 5.0 min on 16 vCPUs (AMD EPYC).", "Our DFT code, r²SCAN single point (24 atoms, 36 k-points): 14 s on 4 vCPUs (AMD EPYC).", "Our DFT code, HSE06 single point with band energies (24 atoms, 54 k-points, bands at 4 k-points): 4.3 min on 16 vCPUs (AMD EPYC).", "Our DFT code, r²SCAN single point with band energies (24 atoms, 90 k-points, bands at 4 k-points): 10 s on 16 vCPUs (AMD EPYC).", "Our DFT code, r²SCAN DFPT Γ-point phonons, permittivity and Born charges with their ground state (24 atoms, 80 k-points, further k-points of its own for the field's response): 4.9 min on 16 vCPUs (AMD EPYC).", "pydefect, finite-size charge corrections, 8 runs: 2 to 3 s each on 4 vCPUs (Intel Xeon), summing to 17 s.", "Its runs, timed or not, include those on the perfect crystal, and the semilocal search for the defect's structures."]}}